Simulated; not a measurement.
{"formula": "CaAgAsO4", "space_group": "Cmcm", "property": "Bader charges", "method": {"name": "r²SCAN, with Bader's analysis of the density", "program": "our DFT code", "known_error": "In our tests on over 100 crystals, our DFT code's and VASP's mean charges of an element differed by 0.01 e in the median, and by about 0.3 e at most, in perchlorates, where our DFT code's match a calculation with all the electrons."}, "notes": ["Sites are numbered by element in the order of the structure's list, and are given only where an element's atoms differ by 0.05 e or more.", "A Bader charge is not an oxidation state: in a salt it's usually smaller, and in an alloy it also counts how the atoms share the space.", "Our own script averages the atoms' charges, and gives any maximum of the density on a bond between two like atoms of a non-metal or metalloid to those atoms.", "The remaining notes are on the crystal's structure and ground state.", "r²SCAN puts Cu's and Ag's filled d levels too high, so such a compound's gap is typically 0.8 to 1.5 eV too narrow, and can close."], "values": {"mean_charges_e": {"Ag": 0.66, "Ca": 1.65, "As": 2.81, "O": -1.28}, "charges_of_unlike_sites_e": {"O1": -1.25, "O2": -1.31}, "mean_basin_volumes_Å3": {"Ag": 19.0, "Ca": 11.9, "As": 7.5, "O": 14.7}}, "structure": {"cell": {"a": 5.834, "b": 9.414, "c": 7.067}, "sites": [["Ag", "4c", 0, 0.3139, 0.25], ["Ca", "4a", 0, 0, 0], ["As", "4c", 0, 0.6531, 0.25], ["O", "8f", 0, 0.2415, 0.5581], ["O", "8g", 0.2337, 0.5437, 0.25]], "relaxed_in": "r²SCAN", "starting_structure": "a calculated one from the Materials Project"}, "ground_state": {"method": "r²SCAN", "program": "our DFT code", "energy_above_hull_meV_per_atom": 0, "magnetic_order": "none"}, "run_times": {"this_property": ["Our DFT code, r²SCAN single point with Bader charges (14 atoms, 192 k-points): 17 s on 4 vCPUs (AMD EPYC)."]}}